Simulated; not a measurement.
{"formula": "YC2", "space_group": "I4/mmm", "property": "lattice thermal conductivity", "of": {"temperature_K": 600}, "method": {"name": "the phonons' Boltzmann equation with three-phonon, four-phonon and isotope scattering but none by electrons, and wave-like tunnelling between branches, on forces from r²SCAN", "program": "The DFT code, and phono3py 4.13, with our own scripts for the force constants, the four-phonon rates and the isotopes' scattering", "known_error": "In our test on six metals, against the lattice's part in published calculations that have the electrons' scattering, three came within 15% and three were about 2 to 4 times too high, and four carbides and nitrides that we checked for their high values were 4 to 9 times too high. Our first tests had four-phonon rates from the quartic constants alone. With this record's method, on r²SCAN's or r²SCAN+rVV10's forces from the DFT code, 68 crystals' conductivities near 300 K lay a median of 12% above their measured values, and missed them by a factor of 1.3 on average. Most of those have no molecular ion. With these four-phonon rates, θ-TaN's comes out at half its measured value."}, "notes": ["The conductivity is a mean over directions, for the perfect lattice as it is at 0 K, whether or not that survives to this temperature.", "The force constants were fitted to the forces in 88 randomly displaced supercells, without the long-range forces of Born charges, which need a gap.", "In r²SCAN the crystal has no gap, or one of under 0.1 eV. Heat that electrons carry, which is most of a good metal's, is left out, and so is their scattering of phonons. In our test, InAs, InSb and black phosphorus, whose calculated gaps are under 0.1 eV, came within 13% of their measured conductivities. Cu, TiC and θ-TaN came within 15% of the lattice's part in published calculations that have that scattering, but W was 4 times as high. Al was about 2 to 3.5 times as high as published even without it. TiN, HfN, TaC and NbC, which were checked for their high values, were 4 to 9 times as high as published lattice parts.", "The strongest bonds set the cubic forces' share, which says little of a loosely held atom.", "The carriers' medians are weighted by the heat that each mode carries, and that of the free path needn't be the product of the other two. These medians follow whichever modes still carry the heat, so more scattering can raise them.", "The carriers' speed along a direction is only its part that way, and the figures that name no direction are of the mean.", "Branches are counted from the lowest at each wavevector.", "The phonons' mesh has 6,358 wavevectors, and a listed mode's share of the heat is that of all its equivalent wavevectors together. The modes nearest Γ also stand for the longer waves that the mesh misses, so their shares, and those of the lowest frequencies, depend on the mesh. The four-phonon rates are sampled at random, so the lifetime and share of a mode that is scattered mostly that way can be far off.", "Tunnelling between branches is in the conductivity, and is left out of the shares of the heat and of the medians. Tunnelling isn't calculated again for any figure in grains, with one isotope or without four-phonon scattering.", "The grains' walls are taken to scatter every phonon.", "The heat capacity and the diffusivity too are the vibrations' alone.", "The supercells' electrons are smeared by 0.2 eV, which weakens any anomaly that comes from the Fermi surface.", "Wavevectors q are in the reciprocal axes of the conventional cell.", "The remaining notes are on the crystal's structure and ground state.", "A real form can lie above another if it is made at high pressure or temperature. DFT can also misrank two forms, as r²SCAN puts rutile above anatase, and hcp Co above bcc."], "caution": "The crystal's structure or ground state is in some doubt; see the notes after the results.", "structure": {"cell": {"a": 3.676, "c": 6.186}, "sites": [["Y", "2a", 0, 0, 0], ["C", "4e", 0, 0, 0.3955]], "relaxed_in": "r²SCAN", "starting_structure": "a measured one from the Crystallography Open Database"}, "values": {"conductivity_W_per_m_K": 15, "conductivity_by_axis_W_per_m_K": {"a": 9.6, "b": 9.6, "c": 26}, "isotopically_pure_conductivity_W_per_m_K": 15, "conductivity_in_100_nm_grains_W_per_m_K": 11, "lattice_thermal_diffusivity_mm2_per_s": 5.7, "isochoric_heat_capacity_MJ_per_m3_K": 2.63, "heat_carriers": {"median_free_path_nm": 33, "median_speed_km_per_s": 3.9, "median_lifetime_ps": 6.7, "percent_of_heat_capacity_that_carries_half_the_heat": 2.7}, "heat_carriers_along_the_best_direction": {"median_speed_km_per_s": 5.0, "median_lifetime_ps": 6.4, "percent_of_heat_capacity_that_carries_half_the_heat": 1.3}, "heat_carriers_along_the_worst_direction": {"median_speed_km_per_s": 2.3, "median_lifetime_ps": 7.8, "percent_of_heat_capacity_that_carries_half_the_heat": 1.2}, "frequency_below_which_heat_is_carried_cm-1": {"50%": 101, "90%": 156}, "percent_of_heat_by_frequency_cm-1": {"0 to 50": 8, "50 to 100": 41, "100 to 150": 39, "150 to 200": 7, "200 to 250": 0, "250 to 300": 0, "300 to 350": 1, "over 350": 5}, "percent_of_heat_by_branch": {"1": 32, "2": 32, "3": 31, "4": 0, "5": 1, "6": 1, "7 to 9": 3}, "modes_that_carry_the_most_heat": [{"branch": 3, "at": "q = (2/17, 1/17, 2/11)", "equivalent_wavevectors": 16, "frequency_cm-1": 96, "speed_km_per_s": 8.1, "lifetime_ps": 13, "percent_of_heat": 1.7}, {"branch": 3, "at": "q = (1/17, 0, 2/11)", "equivalent_wavevectors": 8, "frequency_cm-1": 94, "speed_km_per_s": 8.4, "lifetime_ps": 14, "percent_of_heat": 1.1}, {"branch": 3, "at": "q = (1/17, 0, 1/11)", "equivalent_wavevectors": 8, "frequency_cm-1": 50, "speed_km_per_s": 9.5, "lifetime_ps": 8.2, "percent_of_heat": 1.0}, {"branch": 2, "at": "q = (2/17, 1/17, 1/11)", "equivalent_wavevectors": 16, "frequency_cm-1": 52, "speed_km_per_s": 8.9, "lifetime_ps": 6.1, "percent_of_heat": 1.0}, {"branch": 3, "at": "q = (2/17, 0, 1/11)", "equivalent_wavevectors": 8, "frequency_cm-1": 66, "speed_km_per_s": 5.7, "lifetime_ps": 28, "percent_of_heat": 1.0}, {"branch": 3, "at": "q = (2/17, 0, 2/11)", "equivalent_wavevectors": 8, "frequency_cm-1": 95, "speed_km_per_s": 8.2, "lifetime_ps": 14, "percent_of_heat": 1.0}, {"branch": 3, "at": "q = (1/17, 1/17, 2/11)", "equivalent_wavevectors": 8, "frequency_cm-1": 94, "speed_km_per_s": 8.4, "lifetime_ps": 12, "percent_of_heat": 0.9}, {"branch": 2, "at": "q = (1/17, 0, 1/11)", "equivalent_wavevectors": 8, "frequency_cm-1": 34, "speed_km_per_s": 6.0, "lifetime_ps": 18, "percent_of_heat": 0.9}], "heat_capacity_weighted_anharmonic_linewidth_percent_of_frequency": 1.9, "cubic_forces_at_classical_thermal_displacements_percent_of_harmonic": 26, "four_phonon_percent_of_heat_carrying_phonons_scattering": 45, "tunnelling_percent_of_conductivity": 1}, "ground_state": {"method": "r²SCAN", "program": "dft", "energy_above_hull_meV_per_atom": 53, "magnetic_order": "none"}, "notes_on_the_results": {"notes": ["The isotopes' scattering is by Tamura's formula, with each atom's density of modes from our own sum over 111,111 wavevectors, in place of phono3py's widths.", "The four-phonon rates are our own sum of the golden rule. Beside the quartic constants, their amplitude has the cubic ones in second order, which cancel much of the quartic term where stiff bonds swing.", "Resonances, which the three-phonon rates already count, are subtracted from the four-phonon ones, and a rate that then falls below zero is set to zero.", "The conductivity would be 182% higher without four-phonon scattering, and 6% lower in the relaxation-time approximation. The rise without four-phonon scattering is more than those collisions' share suggests, partly since it rests on modes with little other scattering, which are sampled coarsely.", "Our own correction for the longest sound waves, which phono3py's mesh samples poorly, gives 3% of the conductivity.", "A separate calculation of its harmonic spectrum, by frozen waves, found no imaginary mode at its own wavevectors.", "The remaining notes are on the crystal's structure and ground state.", "Another structure of this formula, one from OQMD in space group C2/m, lies 20 meV per atom below the crystal."]}, "run_times": {"this_property": ["Drawing of randomly displaced supercells: 1 s on 4 vCPUs (Intel Xeon).", "r²SCAN single point, 80 runs: from 6 s (21 atoms, 60 k-points) to 25 s (30 atoms, 120 k-points) on 16 vCPUs, summing to 13 min.", "r²SCAN single point, 12 runs: from 13 s (18 atoms, 60 k-points) to 17 s (21 atoms, 48 k-points) on 4 vCPUs (AMD EPYC), summing to 2.7 min.", "phono3py and our own script, phonon Boltzmann transport with three-phonon scattering and randomly sampled four-phonon processes, after a fit of force constants to given forces (3 atoms, 6,358 three-phonon q-points): 14 min on 16 vCPUs (AMD EPYC).", "Together these used 7.2 vCPU-hours."]}}